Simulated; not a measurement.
{"formula": "BaSrCaWO6", "space_group": "P222", "property": "spin–orbit splittings at the band edges", "method": {"name": "r²SCAN with spin–orbit coupling", "program": "dft", "known_error": "In our tests on 11 semiconductors with no atom heavier than tellurium, r²SCAN's split-off energies were typically 5% under the measured ones (in Carrier and Wei, arXiv:cond-mat/0403409), while its gaps are usually too narrow, and its spin splittings have had only one test against measurement (Sakano et al., arXiv:1205.3005)."}, "notes": ["The bands, and so the gap, were made self-consistent with spin–orbit coupling, with no atom moved.", "The remaining notes are on the crystal's structure and ground state.", "In a wide-gap oxide of Ti, V, Nb, Ta, Mo or W, the gap in r²SCAN is typically 0 to 15% below the measured edge of absorption, by our tests."], "structure": {"cell": {"a": 8.331, "b": 8.328, "c": 8.294}, "sites": [["Ba", "1a", 0, 0, 0], ["Ba", "1b", 0.5, 0, 0], ["Ba", "1d", 0, 0, 0.5], ["Ba", "1h", 0.5, 0.5, 0.5], ["Sr", "1c", 0, 0.5, 0], ["Sr", "1e", 0.5, 0.5, 0], ["Sr", "1f", 0.5, 0, 0.5], ["Sr", "1g", 0, 0.5, 0.5], ["Ca", "4u", 0.251, 0.2507, 0.7497], ["W", "4u", 0.2494, 0.2548, 0.2514], ["O", "4u", 0.0211, 0.2415, 0.281], ["O", "4u", 0.232, 0.4806, 0.2888], ["O", "4u", 0.2179, 0.284, 0.0224], ["O", "4u", 0.2598, 0.0242, 0.2227], ["O", "4u", 0.2882, 0.2193, 0.4773], ["O", "4u", 0.4772, 0.2755, 0.215]], "relaxed_in": "r²SCAN", "starting_structure": "a calculated one from the Materials Project"}, "values": {"r²SCAN_gap_without_the_coupling_eV": 3.34, "r²SCAN_gap_with_the_coupling_eV": 3.31, "valence_top_at": "Γ", "conduction_bottom_at": "Γ", "valence_spin_splitting_meV": 0, "valence_spin_splitting_coefficient_α_eV_Å": "under 0.05", "conduction_spin_splitting_meV": 0, "conduction_spin_splitting_coefficient_α_eV_Å": "under 0.05"}, "ground_state": {"method": "r²SCAN", "program": "dft", "energy_above_hull_meV_per_atom": 16, "magnetic_order": "none"}, "notes_on_the_results": {"notes": ["Without the coupling, neither edge is a threefold level that lies clear of the other bands, so no split-off energy is given.", "Spins at the valence edge: the band's two branches lie within 1 meV of each other. Near Γ they have no splitting that is linear in k, or one with a coefficient under 0.05 eV Å.", "Spins at the conduction edge: the band's two branches lie within 1 meV of each other. Near Γ they have no splitting that is linear in k, or one with a coefficient under 0.05 eV Å. The fit gives about 0.014, which is too small to be resolved here."]}, "run_times": {"this_property": ["r²SCAN+SOC single point with band energies (40 atoms, 3×3×3 k-mesh, with a search for the band edges over many further k-points): 4.3 min on 16 vCPUs (Intel Xeon)."]}}